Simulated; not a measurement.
{"formula": "ScBO3", "space_group": "R-3c", "property": "point defect", "of": {"defect": "C on O's site"}, "method": {"name": "r²SCAN supercell at one k-point, searched from several starting structures in PBEsol, relaxed in VASP, given its energies by single points in our DFT code, corrected for its size, and set against HSE06's band edges", "program": "VASP 6.6.1 for the supercells' structures, with our DFT code for their energies, our DFT code for the band edges and the permittivity, and pydefect 0.10.1 for the correction", "known_error": "Twenty-four acceptors' levels were 0.26 eV from measured ones on average, and mostly too deep; formation energies were 0.5 eV off for Schottky and Frenkel pairs, nearly all in halides, and a like calculation of neutral oxygen vacancies was 0.8 eV off. All those tests but the oxygen vacancies' had VASP's energies for the supercells, and not our DFT code's. The cells weren't relaxed again in our DFT code, which would usually change the energies only slightly."}, "notes": ["Charges from +4 to −2 were calculated, in a supercell of 80 atoms whose images lie 9.5 Å apart. There, at one mean-value k-point, away from Γ, VASP relaxed 21 defect structures with PBEsol, and then, with r²SCAN, the best at each charge that the defect held. A relaxation stops, often at its first step in the second functional, once it is predicted to gain under 4 meV more in the first or 8 meV in the second, and that gain is counted. One that runs out of steps may have up to 50 meV left. The size correction (after Kumagai and Oba) uses a static permittivity of 12.6 to 13.4 by axis.", "The remaining notes are on the crystal's structure and ground state.", "The gap in r²SCAN is typically 20 to 30% too narrow, by our tests."], "caution": "Some of these results are doubtful; see the notes after them.", "values": {"host_band_gap_eV": 6.3, "stable_charges": null, "transition_levels": [{"charges": "+4/+3", "above_valence_band_eV": 1.52, "below_conduction_band_eV": 4.78}, {"charges": "+3/+2", "above_valence_band_eV": 2.06, "below_conduction_band_eV": 4.24}, {"charges": "+2/+1", "above_valence_band_eV": 3.03, "below_conduction_band_eV": 3.27}, {"charges": "+1/0", "above_valence_band_eV": null, "below_conduction_band_eV": null}, {"charges": "0/-1", "above_valence_band_eV": null, "below_conduction_band_eV": null}, {"charges": "-1/-2", "above_valence_band_eV": 4.49, "below_conduction_band_eV": 1.81}], "formation_energy_with_fermi_level_at_valence_band_top_eV": {"+4": -5.39, "+3": -3.87, "+2": -1.8, "+1": null, "0": null, "-1": 8.1, "-2": 12.59}, "formation_energy_with_fermi_level_in_mid_gap_eV": null, "growth_for_these_energies": {"favours_the_defect": "most", "chemical_potentials_from_elements_at_0_K_eV": {"C": 0.0, "O": -4.37}, "in_equilibrium_with": ["elemental C", "solid Sc₂O₃ from the Materials Project", "solid B₄C from the Materials Project"]}, "unpaired_electrons": {"+4": 0, "+3": 1, "+2": 0, "+1": null, "0": 0, "-1": 1, "-2": 0}}, "structure": {"cell": {"a": 4.763, "c": 15.302}, "sites": [["Sc", "6b", 0, 0, 0], ["B", "6a", 0, 0, 0.25], ["O", "18e", 0.2893, 0, 0.25]], "relaxed_in": "r²SCAN", "starting_structure": "a measured one from the Crystallography Open Database"}, "ground_state": {"method": "r²SCAN", "program": "our DFT code", "energy_above_hull_meV_per_atom": 0, "magnetic_order": "none"}, "notes_on_the_results": {"notes": ["Aligned by the mean electrostatic potential, HSE06's valence-band top lies 0.82 eV below r²SCAN's, and its conduction-band bottom 0.64 eV above r²SCAN's, whose gap is 4.84 eV with the supercell's settings. Unless it is said below, a deep level stays put while those edges move, so its depth changes by that edge's shift.", "The formation energies and levels are from single points in our DFT code with r²SCAN, at the same k-point, on the structures that VASP relaxed: the perfect cell's and the defect's at charges of +4, +3, +2, +1, 0, −1 and −2. The elements' energies are our DFT code's too, as the chemical potentials are. The structures, the spins, the orbitals that decide which states count and the relaxation that follows a capture are VASP's. So are r²SCAN's own gap and band edges above.", "At a charge of −2, it has 1 B at 1.46 Å and 2 Sc at 2.06 to 2.11 Å, where O had 1 B at 1.38 Å and 2 Sc at 2.13 Å, and lies 0.5 Å off the site. At a charge of −1, with one unpaired electron and 60% of the atoms' spin on one C, it has 1 B at 1.47 Å and 2 Sc at 2.12 Å, where O had 1 B at 1.38 Å and 2 Sc at 2.13 Å. At a charge of +1, with one unpaired electron and 57% of the atoms' spin on one C, it has 1 O at 1.46 Å, 1 B at 1.54 Å and 1 Sc at 2.25 Å, where O had 1 B at 1.38 Å and 2 Sc at 2.13 Å (of which 1 Sc is now 2.63 Å away), and lies 0.8 Å off the site. At a charge of +2, it has 2 O at 1.48 to 1.54 Å, 1 B at 1.54 Å and 1 Sc at 2.24 Å, where O had 1 B at 1.38 Å and 2 Sc at 2.13 Å (of which 1 Sc is now 3.67 Å away), and lies 1.5 Å off the site. At a charge of +3, with one unpaired electron and 57% of the atoms' spin on one C, it has 2 O at 1.41 Å and 1 B at 1.57 Å, where O had 1 B at 1.38 Å and 2 Sc at 2.13 Å (of which 2 Sc are now 2.51 to 3.85 Å away), and lies 1.7 Å off the site.", "The following capture's numbers are only for information, and aren't settled, since the energy of one of its two charges isn't. At a charge of −1 the defect can capture a hole from the valence-band top, which frees 3.22 eV. The atoms then move, by 4.7 amu^½ Å in mass-weighted distance, and give 1.05 eV to phonons, so the emission peaks at 2.17 eV. Of that relaxation, 0.41 eV is the correction for the cell's size, mostly for the ions' polarisation beyond it. The motion and its forces are only those within the cell. By the forces that set off that motion, the phonons' mean energy is 77 meV, and so the Huang–Rhys factor is 14. That makes the band 0.67 eV wide at half its height in the cold, and 0.70 eV at 300 K. The two states' parabolas cross 1.1 eV up, which is the classical barrier to capture without light. Any error in HSE06's gap passes into these energies. This capture is at the level (0/−1), 3.22 eV above the valence-band top and 3.08 eV below the conduction-band bottom. That isn't among the levels above, since the state at a charge of 0 misses being stable by 0.22 eV where it comes nearest. In that state, it has 1 B at 1.52 Å, 1 O at 1.62 Å and 2 Sc at 2.18 to 2.34 Å, where O had 1 B at 1.38 Å and 2 Sc at 2.13 Å, and lies 0.7 Å off the site.", "The closed shell at a charge of 0 came out unstable beside a stable open one, from whose structure it wasn't started. So a lower form or spin of it may have been missed, and its energy and levels aren't settled. That charge may be the lowest in mid-gap, so the energy there isn't settled.", "These numbers aren't settled, and are only for information. With the Fermi level at the valence-band top, the formation energy came out at 4.88 eV at a charge of 0.", "O₂ is taken as no richer than at 1000 K and 1 bar, and all else is at 0 K. With the Fermi level near enough to the valence-band top its energy is below zero, so it would form until it had pushed the Fermi level back.", "The size correction reaches 2.2 eV, so the energy at a charge of +4 is less sure. Its structure at a charge of +4 isn't described here, and may differ by bonds that are broken or made. No charge more positive than +4 was calculated, though it may reach one, so a level may be missing, and the formation energy too high. Only the nearest neighbours are listed, so longer bonds may be left out. HSE06 often makes so wide a gap too narrow, by a few tenths of an eV or, in the widest, by over 2 eV, so levels may lie further from one edge or both than is given, and one just inside the true gap may be missed. The edges' error also passes into the formation energies of charged states, and of those with a shallow or localised carrier.", "With two or more holes, this defect may have a lower structure than the search found, since the atoms around it can then bond or move in more ways than were tried. So the values that this is likeliest to change aren't given, and the others are for the structures that were found."]}, "run_times": {"this_property": ["Our DFT code, r²SCAN single point, 9 runs: from 5 s (10 atoms, 108 k-points) to 40 s (80 atoms, 1 k-point, spin-polarised, charged cell) on 4 vCPUs, summing to 3.6 min.", "Our DFT code, HSE06 single point with band energies (10 atoms, 4×4×4 k-mesh, bands at 1 k-point): 11 s on 16 vCPUs (AMD EPYC).", "Our DFT code, r²SCAN single point with band energies (10 atoms, 196 k-points, bands at 4 k-points): 7 s on 4 vCPUs (AMD EPYC).", "Our DFT code, r²SCAN DFPT Γ-point phonons, permittivity and Born charges with their ground state (10 atoms, 108 k-points, further k-points of its own for the field's response): 11 s on 16 vCPUs (AMD EPYC).", "pydefect, finite-size charge corrections, 24 runs: 2 to 5 s each on 4 vCPUs, summing to 71 s.", "Its runs, timed or not, include those on the perfect crystal, and any on an element, but not those behind its hull of competing phases."]}}